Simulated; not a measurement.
{"formula": "Li7O2Br3", "space_group": "I4/mmm", "property": "relaxed structure and formation energy", "method": {"name": "r²SCAN", "program": "dft", "known_error": "On oxides and halides in our tests, it missed measured formation enthalpies by 0.07 eV per atom and volumes by 1% on average. Its competing phases and elements may have used any of our builds. Put on one zero, their energies agreed within 0.13 meV per atom in nine of ten, but about one magnetic run in fifty ended in another state."}, "notes": ["A learned potential took the relaxation's first steps, and DFT finished it. No distortion of lower symmetry was looked for, except any that an order of spins or orbitals brings, so the crystal may be unstable against one.", "The hull is built from a list of measured and predicted phases of these elements, in the same method. Most of those were relaxed by a learned potential and then loosely by DFT, which in a few left the potential's cell as it was.", "A label such as Li1 counts that element's sites, in the structure's order.", "The formation energy is relative to bcc Li, O₂ molecules and solid Br₂.", "Our list of phases has no other structure of this formula, so none was compared.", "The gap in r²SCAN is typically 20 to 30% too narrow, by our tests."], "structure": {"cell": {"a": 3.931, "c": 21.619}, "sites": [["Li", "2a", 0, 0, 0], ["Li", "4e", 0, 0, 0.1785], ["Li", "8g", 0, 0.5, 0.0923], ["O", "4e", 0, 0, 0.0912], ["Br", "2b", 0, 0, 0.5], ["Br", "4e", 0, 0, 0.3119]], "relaxed_in": "r²SCAN", "before_relaxation": {"source": "a calculated one from the Materials Project", "space_group": "I4/mmm", "cell": {"a": 3.983, "c": 21.75}, "sites": [["Li", "2a", 0, 0, 0], ["Li", "4e", 0, 0, 0.181], ["Li", "8g", 0, 0.5, 0.0933], ["O", "4e", 0, 0, 0.0922], ["Br", "2b", 0, 0, 0.5], ["Br", "4e", 0, 0, 0.3108]]}}, "values": {"formation_energy_eV_per_atom": -1.839, "energy_above_hull_meV_per_atom": 23, "cohesive_energy_eV_per_atom": 3.57, "band_gap_eV": 5.28, "gap_is_direct": false, "least_direct_gap_eV": 5.61, "density_g_per_cm3": 3.18, "volume_Å3_per_atom": 13.92, "magnetic_order": "none", "dimensions_of_bonding": 3, "is_polar": false, "nearest_neighbours_Å": {"Li–O": 1.89, "Li–Br": 2.78}, "neighbours": {"Li1": "2 O at 1.97 Å (180° apart) and 4 Br at 2.78 Å [LiO₂Br₄ octahedron]", "Li2": "1 O at 1.89 Å, 4 Li at 2.71 Å and 5 Br (4 at 2.79 and 1 at 2.89 Å) [LiOBr₅ octahedron, uneven bonds, angles 86 to 94°]", "Li3": "2 O at 1.97 Å (179° apart), 8 Li (2 at 2.71, 4 at 2.78 and 2 at 2.80 Å) and 4 Br (2 at 2.80 and 2 at 2.85 Å) [LiO₂Br₄ octahedron]", "O": "6 Li (1 at 1.89 and 5 at 1.97 Å)", "Br1": "12 Li (4 at 2.78 and 8 at 2.80 Å)", "Br2": "9 Li (4 at 2.79, 4 at 2.85 and 1 at 2.89 Å)"}, "lowest_mixture_of_other_formulas": [{"formula": "LiBr", "space_group": "P6_3mc", "share_of_atoms": 0.5, "formation_energy_eV_per_atom": -1.743, "structure_is_from": "the Materials Project"}, {"formula": "Li2O", "space_group": "Fm-3m", "share_of_atoms": 0.5, "formation_energy_eV_per_atom": -1.982, "structure_is_from": "the Materials Project"}], "energy_above_that_mixture_meV_per_atom": 23}, "measured": ["Measured: volume 14.66 Å³/atom (diffraction)."], "notes_on_the_results": {"notes": ["Through its 2 O and 4 Br, Li1 shares faces with 8 Li, edges with 4 Li, and corners with 22 Li (Li–O/Br–Li 120 to 180°). Through its 1 O and 5 Br, Li2 shares faces with 4 Li, edges with 8 Li, and corners with 17 Li (Li–O/Br–Li 116 to 180°). Through its 2 O and 4 Br, Li3 shares faces with 8 Li, edges with 3 Li, and corners with 18 Li (Li–O/Br–Li 116 to 180°).", "The LiBr in the mixture lies 7 meV per atom below its usual form, which is in space group Fm-3m (COD 9008664).", "The relaxed crystal is itself among the listed phases, one from the Materials Project, and the Materials Project or the COD lists a sample in its space group.", "No moments survive from a start with parallel spins.", "The band gap is indirect, from the zone-boundary point k = (0.5, 0, 0.5) to Γ. The least direct gap lies at Γ. Here k is in the reciprocal axes of the conventional cell."]}, "run_times": {"relaxation_and_ground_state": ["The learned potential PET-MAD, first guess at the structure, which DFT may not use (12 atoms): 9 s on 4 vCPUs (AMD EPYC).", "r²SCAN single point, 2 runs (12 atoms): 8 s (64 k-points, spin-polarised) and 10 s (256 k-points) on 4 vCPUs (AMD EPYC).", "r²SCAN relaxation (12 atoms, 64 k-points, 7 steps): 11 s on 4 vCPUs (AMD EPYC).", "r²SCAN single point with band energies, 2 runs (12 atoms, 64 k-points): 6 s (bands at 18 k-points) and 10 s (bands at 57 k-points) on 4 vCPUs (AMD EPYC).", "Together these used 3.6 vCPU-minutes."]}}